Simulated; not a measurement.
{"formula": "CsTmZnTe3", "space_group": "Cmcm", "property": "refractive index and optical absorption", "method": {"name": "r²SCAN+rVV10 by independent particles, moved to HSE06's gap, without excitons, local fields, phonons or spin–orbit coupling", "program": "our DFT code"}, "notes": ["If p, d or f levels of Te form a band edge, spin–orbit coupling mixes them, which can brighten a weak or forbidden transition, though not one that parity forbids, and can shrink the spread between polarisations. The 4f electrons of Tm are held in the core, so every transition from or to them is missing, and the real crystal can absorb light below these onsets.", "The onsets share the error of HSE06's gap. In our tests on six semiconductors with 4f electrons in the core, HSE06's gap was narrower than the measured one, mostly an edge of absorption, by 0.35 eV on average and by up to 0.6.", "The remaining notes are on the crystal's structure and ground state.", "Tm is calculated as trivalent, with its 4f electrons held in the core, so their moment and levels are left out. Its PAW file is pslibrary's, regenerated with an added f projector that was set by agreement with VASP.", "Tm's empty 4f level may really lie below the conduction band, and narrow the gap.", "The gap in r²SCAN+rVV10 is typically 20 to 30% too narrow, by our tests.", "With spin–orbit coupling a gap in r²SCAN+rVV10 is usually too narrow, so it needn't be nearer the real one than the gap without.", "The ground state's values with spin–orbit coupling are our DFT code's without it, plus the changes that VASP finds in r²SCAN, since our DFT code can't add it with our PAW files that hold 4f electrons in the core."], "caution": "Some of these results are doubtful; see the notes after them.", "structure": {"cell": {"a": 4.346, "b": 16.742, "c": 11.509}, "sites": [["Cs", "4c", 0, 0.2549, 0.25], ["Tm", "4a", 0, 0, 0], ["Zn", "4c", 0, 0.5401, 0.25], ["Te", "4c", 0, 0.9419, 0.25], ["Te", "8f", 0, 0.3784, 0.5547]], "relaxed_in": "r²SCAN+rVV10", "starting_structure": "a measured one from the Crystallography Open Database"}, "values": {"refractive_index_at_long_wavelengths": 2.52, "electronic_permittivity": 6.37, "refractive_index_at_589_nm": 2.78, "refractive_index_at_589_nm_by_polarisation": {"along a": 2.89, "along b": 2.6, "along c": 2.85}, "birefringence_at_long_wavelengths": 0.17, "birefringence_at_589_nm": 0.288, "abbe_number": null, "onset_of_direct_absorption_at_1_per_μm_eV": 2.41, "onset_above_band_gap_eV": 0.32, "onset_of_direct_absorption_at_10_per_μm_eV": 2.99, "direct_absorption_at_589_nm_per_μm": 0, "efficiency_of_an_ideal_solar_cell_0.5_μm_thick_by_direct_absorption_percent": 13.5}, "ground_state": {"method": "r²SCAN+rVV10", "program": "our DFT code", "energy_above_hull_meV_per_atom": 0, "magnetic_order_without_4f_moments": "none"}, "notes_on_the_results": {"notes": ["Every transition is moved up by 0.39 eV, which makes the least direct gap 2.11 eV, as in HSE06. The band gap in HSE06 is 2.09 eV, and without phonons nothing is absorbed between the two.", "The transition across r²SCAN+rVV10's least direct gap, at Γ, is forbidden or nearly so: its Kane energy 2|p|²/m is under 0.01 eV. The first transition at that point whose mean Kane energy is 1 eV or more lies 0.45 eV higher.", "Direct absorption that is under 1 per μm, but can still matter in a thick piece, begins at the least direct gap of 2.11 eV.", "Some polarisation reaches 1 per μm at 2.22 eV, and at 2.92 eV all of them do, a spread of 0.70 eV. By axis, it is first reached at 2.22 eV along a, 2.57 eV along b and 2.92 eV along c.", "Up to 9 eV, the mean ε₂, smoothed, has peaks of 10 at 4.0 eV, 8.8 at 4.7 eV and 8.9 at 6.3 eV.", "The mean index rises by 0.2636 from 656 to 486 nm, for an Abbe number of 6.8, which doesn't count, since the crystal absorbs at or near those wavelengths.", "Sunlight (AM1.5G) offers 12.7 mA/cm² above the band gap of 2.09 eV, of which a film 500 nm thick on a mirror, with no reflection at its front, absorbs 8.2. With only the radiative loss of a perfect absorber with that gap, a film's efficiency would be 13.5%.", "Spin–orbit coupling, which is left out, narrows the least direct gap by an estimated 0.23 eV, and may move the onsets by as much. The absorption at 589 nm could then be much stronger.", "The remaining notes are on the crystal's structure and ground state.", "The ground state's band edges weren't searched for again with spin–orbit coupling, so its gap with that may be too wide."], "on_the_method": {"known_error": "We have no test with 4f electrons held in the core, and in our tests on 54 other crystals with direct gaps over 1.2 eV, it missed the refractive index measured below the gap by 3% on average."}}, "run_times": {"this_property": ["Our DFT code, HSE06 single point with band energies (12 atoms, 24 k-points, bands at 3 k-points): 90 s on 16 vCPUs (AMD EPYC).", "Our DFT code, r²SCAN+rVV10 single point with independent-particle optics, 2 runs (12 atoms, 40 k-points): 24 s (1 k-point for the optics, 35 empty bands) and 4.6 min (82 empty bands) on 4 vCPUs (AMD EPYC).", "Together these used 44 vCPU-minutes."]}}